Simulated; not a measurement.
{"title": "A matched pair for the selective deposition of HfO₂: HfCp(OMe)₃, with AcOH as the inhibitor, on Ru(0001) and on HfO₂", "precursor": "HfCp(OMe)₃ [(cyclopentadienyl)trimethoxohafnium]", "inhibitor": "AcOH [acetic acid]", "co-reactant": "H₂O [water]", "series": ["Selective deposition: each precursor, after AcOH [acetic acid], on two surfaces. The first is bare Ru(0001), and the second is amorphous HfO₂ with 6.7 OH per nm²", "Selective deposition: HfCp(OMe)₃ [(cyclopentadienyl)trimethoxohafnium], after each inhibitor, on two surfaces. The first is bare Ru(0001), and the second is amorphous HfO₂ with 6.7 OH per nm²"], "method": "Plane-wave PAW DFT, on periodic slabs. Learned potentials quenched any glass and proposed the poses and paths, and r²SCAN+rVV10 refined the lowest, so it gives the structures, bond lengths and charges. The other functionals' energies are single points on those structures, with hybrids only where the slab has a gap. A lower pose or path may exist, and only a few sorts of first reaction were searched. On a layer those were up to three sorts at what is left of the surface, and one attack on the inhibitor.", "known_errors": "Such calculations failed our test of whether they predict a measured selectivity. A kinetic rule, which we fixed beforehand, turned their energies into a call of growth on one surface, on the other, or with no selectivity. It was right for 22 of 50 published cases (44%), where always saying “no selectivity” is right for 25. Of the 25 selective cases it got 6 and had 3 backwards, and it called 9 of the other 25 selective. Where all the functionals agreed it was right for 19 of 38. On 24 further cases it got 11, as does that same guess. This tests the slabs, the energies and that rule together, and says nothing of any one energy's accuracy. The simpler comparisons of rates that are given here weren't tested themselves, and neither they nor the methods' agreement should be read as a forecast of whether or where a film grows. Each surface is one small, ideal patch, which is taken to stay as it is. A rate is that of the most reactive site that was found, however scarce, so a face with few such sites can seem as reactive as one with many. Steps, grain boundaries, dirt, later reactions, the precursor's decomposition in the gas and the growth of nuclei are left out, so a ratio of first steps' rates isn't a film's selectivity. This method's transition states missed our check against measurements: r²SCAN+rVV10 put 18 of 19, mostly of small molecules on silicon and metals, lower against the gas than experiments do, and was off by 0.38 eV on average (76% of their mean size, or 3.7 decades in a rate at 250 °C), and rev-vdW-DF2 by 0.30 eV (59%). A second check judged r²SCAN+rVV10's mean errors by pass marks that we fixed beforehand. Its measurements are mostly of small molecules, and its desorptions mostly of weakly bound ones, near 200 K. The 55 free-energy barriers to desorption from metals were 22% off, mostly too high, which passes, but is no better than guessing one value for all (rev-vdW-DF2 was 30% off, mostly too low, and misses). Without Au and Ag r²SCAN+rVV10's error is 32%, which would miss. The 31 on bare oxides and graphite were 18% off, which passes (rev-vdW-DF2 was 29% off, and misses). The 20 prefactors of desorption were 1.5 decades off, mostly too high, which only just passes, but is no better than guessing one value for all. The 16 free-energy barriers to a first reaction on metals were 26% off, mostly too low, which misses (rev-vdW-DF2 was 26% off, mostly too low, and misses). The 14 free-energy barriers to a layer's decomposition on metals were 51% off, mostly too high, which misses, and is no better than guessing one value for all (rev-vdW-DF2 was 50% off, and misses). The worst was four times too high, in a perfect layer that left its fragments no free site, and 3 more layers gave no value. The 10 chances that a precursor reacts at a collision were 4.2 decades off, too high in 8, which misses, and is no better than guessing one value for all (rev-vdW-DF2 was 4.0 decades off, too high in 8, and misses). About half of those references are our estimates from the dose that saturates a face, whereas the calculation is for its best site. The 12 chances that H₂ or CH₄ reacts at a collision with a metal were 1.6 decades off, too high in 12, which passes (rev-vdW-DF2 was 1.0 decades off, too high in 10, and passes). The 43 full layers' densities were 27% off, which misses. On metals the outcome was right for 42 of 43 molecules that react on heating, and 18 of 27 that leave whole, which misses. Another 5 of its slowest cases hadn't ended. No rate was checked for a precursor of Mo, Ru or Hf, on a native oxide, or for any precursor on a layer.", "definitions": "Energies are electronic ones, in eV, with no zero-point term. A binding energy, a top and a reaction energy count from the surface and the molecule apart, and are negative where they lie lower. A reaction's top is its highest saddle, or what stands in for one, and its products may lie higher still. Its barrier is that top above the whole molecule's bound state, as it's given. No barrier was searched between that state and the gas or a path's start, so the desorption barrier is taken as the binding's size. A reaction's values are those of the site where its path was followed, and its product may lie lower at another. A table of the fastest reaction's rates takes each method's own fastest at each temperature. But on a layer each reaction's way in from the gas was followed too, and gives the top where it's the harder step. A layer's loss counts from the intact layer, with any co-reactant apart. It's that of one of the better-held molecules, so a weaker one may go sooner, and the last ones later. A method that has no value for it is given r²SCAN+rVV10's in the fates. Those and the uptakes are a freshly dosed layer's, before any co-reactant. A star marks what is bound to the surface, and ·H a molecule or ligand that has taken up a hydrogen.", "rates": {"about": "Rates are by transition-state theory, from each named method's energies on r²SCAN+rVV10's structures, with a value for each temperature. The spread is the range of the methods' logarithms. rev-vdW-DF2 and optB88-vdW are close kin, so their agreement shows little. Gases are ideal, with their translation, rigid rotation, symmetry number and spin. Calculated vibrations are r²SCAN+rVV10's harmonic ones, of the whole molecule and of the surface's light atoms that it engages. A small imaginary one counts as real, and any under 50 cm⁻¹ is raised to that. Estimated vibrations come from a rule of ours, which turns a gas's rigid motions into soft vibrations and is fitted to calculated ones, so their prefactors are only typical ones. On 919 calculated states, most of them outside that fit, it misses the free energy's thermal part by 12% on average (about 13-fold in a rate at 280 °C), and by far more with bulky ligands, so it's shifted to match a like calculated state where there is one. For a bulky precursor that is bonded or reacting on an insulator's layer, that shift instead comes from fits of ours to how tightly its structure is held, made on about 4,000 calculated states. With each face left out in turn, they miss those states' thermal part by 5% on average (about threefold in a rate at 250 °C). They're less sure in the most crowded states, and at a top that is no saddle. On a conductor's layer the same fits are used, and are less sure, since they were made on insulators. They're corrected there by half of their mean miss on the clean face, for that precursor or else for others. Every site is taken to cover 0.2 nm², to match the calculated one, to ignore its neighbours and to trap each molecule that strikes it while it's empty. Desorption follows from that by detailed balance. “At once” marks a constant over kT/h, about 10¹³ s⁻¹, where this theory fails and no spread is given. A reaction's rate is how fast an unreacted site is converted for good, if that were its only reaction. A product can fall back until its by-product leaves, or until a further step uses it up, which is assumed to take a second. Only the time that a site spends unreacted is counted, so a rate can exceed that step's. A reaction with no barrier, whose product lies below the bound molecule, is taken straight from the gas, with no wait as that molecule, so its rate is an upper limit. A layer's group that leaves as a molecule counts as lost only once it's in the gas. An H atom that splits off an arriving molecule on a metal is assumed not to return. The rate includes the wait for a molecule, so it can't exceed the collisions, and methods that all reach that limit may still differ on the barrier. Tunnelling, other conformers and a weakly bound molecule's free gliding are left out, so the spread isn't the whole error. These are single steps on an ideal face, and not rates of growth.", "celsius": [150, 250, 350], "pressures_Pa": {"precursor": 10, "inhibitor": 100, "co-reactant": 100}}, "surfaces": {"Ru(0001)": {"is": "bare Ru(0001)", "work_function_eV": {"r²SCAN+rVV10": 5.15}}, "HfO₂": {"is": "amorphous HfO₂ with 6.7 OH per nm²", "note": "This is one patch of 1.2 nm² of one glass, whose sites differ from each other and from other patches'.", "slab's_band_edges_from_the_vacuum_eV": {"r²SCAN+rVV10": {"highest_filled": -5.69, "lowest_empty": -1.4}, "HSE06-D3(BJ)": {"highest_filled": -6.39, "lowest_empty": -1.07}}}}, "precursor_on_the_clean_surfaces": {"Ru(0001)": {"cell": "1.01 nm², 64 atoms before the gas, 3×3 k-points and 540 eV", "whole_molecule": {"held_by": "4 bonds between its Hf and the face's Ru and 3 bonds between its O and the face's Ru", "shortest_distances_Å": {"its Hf to the face's Ru": 2.62, "its O to the face's Ru": 2.1}, "its_most_stretched_bond": "Hf–O, by 12%", "bader_charge_of_the_bound_molecule_e": -0.2, "binding_energy_eV": {"r²SCAN+rVV10": -3.01, "rev-vdW-DF2": -2.38, "optB88-vdW": -2.47, "spread": "0.63 eV (21%)"}, "vibrations": "calculated", "desorption": {"log10_prefactor_per_second_at_250_C": 22.9, "log10_rate_constant_per_second": {"r²SCAN+rVV10": [-12.2, -5.5, -1.0], "rev-vdW-DF2": [-4.7, 0.6, 4.2], "optB88-vdW": [-5.7, -0.2, 3.5], "spread": [7.5, 6.1, 5.2]}}}, "fastest_reaction_by_r²SCAN+rVV10_at_250_C": {"equation": "HfCp(OMe)₃ → C₈H₁₃HfO₃* + H*, by C–H scission", "doubts": ["Some of these results are doubtful; see the notes after them."], "sort": "scission of one of its C–H bonds", "lengths_at_its_top_Å": {"C–H, parting": 1.5}, "bader_charge_of_the_gas's_atoms_at_its_end_e": -0.89, "reaction_energy_eV": {"r²SCAN+rVV10": -3.15, "rev-vdW-DF2": -2.43, "optB88-vdW": -2.36, "spread": "0.79 eV (25%)"}, "vibrations": "calculated", "log10_prefactor_per_second_at_250_C": 13.0, "notes_on_the_results": {"doubts": ["By r²SCAN+rVV10 at 250 °C its H could return within a second, so its rate holds only if that H is carried off.", "On its path the molecule comes near its periodic image, so the values include that contact."]}}, "other_reactions": [{"equation": "HfCp(OMe)₃ → Hf(C₅H₅)(OMe)₂* + OMe*", "doubts": ["Some of these results are doubtful; see the notes after them."], "r²SCAN+rVV10": {"reaction_energy_eV": -2.85}, "notes_on_the_results": {"doubts": ["At 250 °C its product mostly falls back.", "Its reaction energy is that of a lower form of the product, to which no way was calculated."]}}]}, "HfO₂": {"cell": "1.19 nm², 105 atoms before the gas, 1×1 k-points and 540 eV", "whole_molecule": {"held_by": "2 bonds between its O and the face's Hf, 2 bonds between its Hf and the face's O and 2 hydrogen bonds between its O and the face's H", "shortest_distances_Å": {"its O to the face's Hf": 2.15, "its Hf to the face's O": 2.15, "its O to the face's H": 1.72}, "its_most_stretched_bond": "Hf–O, by 13%", "bader_charge_of_the_bound_molecule_e": 0.02, "binding_energy_eV": {"r²SCAN+rVV10": -2.9, "rev-vdW-DF2": -2.28, "optB88-vdW": -2.66, "HSE06-D3(BJ)": -2.79, "ωB97M-V": -3.03, "spread": "0.75 eV (26%)"}, "vibrations": "calculated", "desorption": {"log10_prefactor_per_second_at_250_C": 24.8, "log10_rate_constant_per_second": {"r²SCAN+rVV10": [-8.3, -2.0, 2.3], "rev-vdW-DF2": [-0.9, 4.0, 7.3], "optB88-vdW": [0.3, 4.3], "HSE06-D3(BJ)": [-6.9, -0.8, 3.3], "ωB97M-V": [-9.8, -3.2, 1.3]}}}, "fastest_reaction_by_r²SCAN+rVV10_at_250_C": {"equation": "O–H* + HfCp(OMe)₃ → O–Hf(C₅H₅)(OMe)₂* + MeOH", "sort": "exchange of its OMe with the face's O–H", "lengths_at_its_top_Å": {"O–H, parting": 1.33, "H–O, forming": 1.14, "Hf–O, forming": 2.13}, "reaction_energy_with_the_by_product_in_the_gas_eV": {"r²SCAN+rVV10": -1.42, "rev-vdW-DF2": -1.11, "optB88-vdW": -1.35, "HSE06-D3(BJ)": -1.52, "ωB97M-V": -1.5, "spread": "0.41 eV (29%)"}, "the_same_with_the_product_settled_to_a_lower_form_which_the_rates_do_not_use_eV": {"r²SCAN+rVV10": -1.6, "rev-vdW-DF2": -1.27, "optB88-vdW": -1.51, "HSE06-D3(BJ)": -1.71, "ωB97M-V": -1.67, "spread": "0.44 eV (27%)"}, "vibrations": "calculated", "log10_prefactor_per_second_at_250_C": 13.7, "notes_on_the_results": {"doubts": ["A neighbouring proton served, and at the path's end its group hasn't got the reacting group's own in return."]}}, "other_reactions": [{"equation": "O–H* + HfCp(OMe)₃ → O–Hf(OMe)₃* + CpH", "r²SCAN+rVV10": {"reaction_energy_with_the_by_product_in_the_gas_eV": -1.61, "the_same_with_the_product_settled_to_a_lower_form_which_the_rates_do_not_use_eV": -1.75}}, {"equation": "HfCp(OMe)₃ → Hf(C₅H₅)(OMe)₂* + OMe*", "r²SCAN+rVV10": {"reaction_energy_eV": -2.4}, "notes_on_the_results": {"doubts": ["At 250 °C its product mostly falls back.", "A path with a saddle 0.42 eV lower was passed over, for its poorer product or its other stages."]}}]}}, "inhibitor_on_the_clean_surfaces": {"Ru(0001)": {"cell": "1.01 nm², 64 atoms before the gas, 3×3 k-points and 540 eV", "whole_molecule": {"held_by": "1 bond between its O and the face's Ru", "shortest_distances_Å": {"its O to the face's Ru": 2.15}, "its_most_stretched_bond": "O–H, by 4%", "bader_charge_of_the_bound_molecule_e": -0.04, "binding_energy_eV": {"r²SCAN+rVV10": -1.11, "rev-vdW-DF2": -0.92, "optB88-vdW": -0.95, "spread": "0.19 eV (17%)"}, "vibrations": "calculated", "desorption": {"log10_prefactor_per_second_at_250_C": 16.7, "log10_rate_constant_per_second": {"r²SCAN+rVV10": [4.2, 6.6, 8.2], "rev-vdW-DF2": [6.4, 8.4, 9.7], "optB88-vdW": [6.1, 8.1, 9.5], "spread": [2.2, 1.8, 1.5]}}}, "fastest_reaction_by_r²SCAN+rVV10_at_250_C": {"equation": "AcOH → OAc* + H*, by O–H scission", "doubts": ["Some of these results are doubtful; see the notes after them."], "sort": "scission of its O–H bond", "lengths_at_its_top_Å": {"O–H, parting": 1.25}, "bader_charge_of_the_gas's_atoms_at_its_end_e": -0.89, "reaction_energy_eV": {"r²SCAN+rVV10": -2.26, "rev-vdW-DF2": -1.93, "optB88-vdW": -1.94, "spread": "0.33 eV (15%)"}, "vibrations": "calculated and estimated", "log10_prefactor_per_second_at_250_C": 12.8, "notes_on_the_results": {"doubts": ["Its reaction energy is that of a lower form of the product, to which no way was calculated."]}}, "other_reactions": [{"equation": "AcOH → C₂H₃O₂* + H*, by C–H scission", "doubts": ["Some of these results are doubtful; see the notes after them."], "r²SCAN+rVV10": {"reaction_energy_eV": -1.68}, "notes_on_the_results": {"doubts": ["Its reaction energy is that of a lower form of the product, to which no way was calculated."]}}]}, "HfO₂": {"cell": "1.19 nm², 105 atoms before the gas, 1×1 k-points and 540 eV", "whole_molecule": {"held_by": "1 bond between its O and the face's Hf and 1 hydrogen bond between its H and the face's O", "shortest_distances_Å": {"its O to the face's Hf": 2.34, "its H to the face's O": 1.51}, "its_most_stretched_bond": "O–H, by 7%", "bader_charge_of_the_bound_molecule_e": -0.03, "binding_energy_eV": {"r²SCAN+rVV10": -1.33, "rev-vdW-DF2": -1.14, "optB88-vdW": -1.29, "HSE06-D3(BJ)": -1.31, "ωB97M-V": -1.31, "spread": "0.19 eV (14%)"}, "vibrations": "calculated", "desorption": {"log10_prefactor_per_second_at_250_C": 17.5, "log10_rate_constant_per_second": {"r²SCAN+rVV10": [2.5, 7.3], "rev-vdW-DF2": [4.8, 7.2, 8.9], "optB88-vdW": [3.0, 5.8, 7.7], "HSE06-D3(BJ)": [2.8, 5.6, 7.5], "ωB97M-V": [2.7, 5.6, 7.5]}}}, "fastest_reaction_by_r²SCAN+rVV10_at_250_C": {"equation": "OH* + AcOH → OAc* + H₂O", "sort": "condensation of its O–H with the face's O–H group", "lengths_at_its_top_Å": {"O–H, parting": 1.2, "H–O, forming": 1.23, "Hf–O, forming": 2.49}, "reaction_energy_with_the_by_product_in_the_gas_eV": {"r²SCAN+rVV10": -0.66, "rev-vdW-DF2": -0.55, "optB88-vdW": -0.63, "HSE06-D3(BJ)": -0.63, "ωB97M-V": -0.67, "spread": "0.12 eV (18%)"}, "desorption_barrier_of_the_by_product_eV": {"r²SCAN+rVV10": 0.53, "rev-vdW-DF2": 0.41, "optB88-vdW": 0.46, "HSE06-D3(BJ)": 0.51, "ωB97M-V": 0.46, "spread": "0.12 eV (23%)"}, "vibrations": "calculated and estimated", "log10_prefactor_per_second_at_250_C": 13.1}, "other_reactions": [{"equation": "AcOH → OAc* + H*, by O–H scission", "r²SCAN+rVV10": {"reaction_energy_eV": -1.57}, "notes_on_the_results": {"doubts": ["No barrier was found.", "At 250 °C its product mostly falls back."]}}]}}, "inhibitor_layers": {"Ru(0001)": {"form": "a layer of C₂H₃O₂ from AcOH, held by O–Ru bonds (AcOH → C₂H₃O₂* + ½ H₂)", "molecules_in_the_cell": 12, "molecules_per_nm2": 7.6, "height_Å": 4.6, "bonds_to_the_face": {"O–Ru": {"for_each_molecule": 2.0, "mean_Å": 2.08}}, "share_of_the_face_hidden_from_above": 0.99, "widest_opening_from_above_Å": 0.4, "widest_opening_with_one_missing_Å": 2.1, "energy_of_adding_the_first_eV": {"r²SCAN+rVV10": -1.55, "rev-vdW-DF2": -1.35, "optB88-vdW": -1.44, "spread": "0.20 eV (13%)"}, "loss_by_heat": {"equation": "C₂H₃O₂* → C₂H₃O* + O*", "doubts": ["An acid's layer on a metal may also decompose by C–H scission, which wasn't searched, and so may go far sooner than this.", "Some of these results are doubtful; see the notes after them."], "reaction_energy_eV": {"r²SCAN+rVV10": 2.07, "rev-vdW-DF2": 2.01, "optB88-vdW": 2.04, "spread": "0.06 eV (3%)"}, "vibrations": "calculated and estimated", "log10_rate_of_crossing_its_top_per_molecule_per_second": {"r²SCAN+rVV10": [-19.1, -12.9, -8.7], "rev-vdW-DF2": [-18.3, -12.3, -8.2], "optB88-vdW": [-19.3, -13.0, -8.8], "spread": [1.0, 0.7, 0.6]}, "notes_on_the_results": {"doubts": ["By r²SCAN+rVV10 at 250 °C its product mostly falls back, so its rate of crossing is an upper limit on its decomposing by this path.", "In C₂H₃O₂* → C₂H₃O* + O* nothing was followed to the gas. Its products lie where the path ended, which may be far above their lowest places. So the molecule may decompose nearly as fast as it crosses that top."]}}, "loss_by_H₂O": {"equation": "C₂H₃O₂* + H₂O → AcOH + OH*", "doubts": ["Some of these results are doubtful; see the notes after them."], "note": "In r²SCAN+rVV10 its top is crossed far faster than this, and the rate is set by the escape of what leaves.", "reaction_energy_with_the_by_product_adsorbed_eV": {"r²SCAN+rVV10": 0.48, "rev-vdW-DF2": 0.65, "optB88-vdW": 0.63, "spread": "0.17 eV (35%)"}, "reaction_energy_with_the_by_product_in_the_gas_eV": {"r²SCAN+rVV10": 1.57, "rev-vdW-DF2": 1.38, "optB88-vdW": 1.5, "spread": "0.19 eV (12%)"}, "vibrations": "calculated", "log10_rate_per_molecule_per_second": {"r²SCAN+rVV10": [-10.6, -7.1, -4.7], "rev-vdW-DF2": [-8.4, -5.7, -4.3], "optB88-vdW": [-9.8, -6.5, -4.5], "spread": [2.2, 1.4, 0.4]}, "notes_on_the_results": {"doubts": ["This is of H₂O's binding. The face has rearranged under the bound molecule, in that 1 of its Ru–O bonds parted. The binding includes that, and no barrier to it was searched for."]}}}, "HfO₂": {"height_Å": 2.2, "bonds_to_the_face": {"C–Hf": {"for_each_molecule": 0.2, "mean_Å": 2.74}, "O–Hf": {"for_each_molecule": 2.4, "mean_Å": 2.26}}, "share_of_the_face_hidden_from_above": 0.95, "widest_opening_with_one_missing_Å": 1.4, "energy_of_adding_the_first_eV": {"r²SCAN+rVV10": -0.66, "rev-vdW-DF2": -0.55, "optB88-vdW": -0.63, "HSE06-D3(BJ)": -0.63, "ωB97M-V": -0.67, "spread": "0.12 eV (18%)"}, "loss_by_H₂O": {"equation": "C₂H₃O₂* + H₂O → AcOH + OH*", "doubts": ["Where a top has no imaginary vibration, its softest one is taken as the reaction's.", "Some of these results are doubtful; see the notes after them."], "reaction_energy_with_the_by_product_in_the_gas_eV": {"r²SCAN+rVV10": 0.88, "rev-vdW-DF2": 0.72, "optB88-vdW": 0.86, "ωB97M-V": 0.97}, "vibrations": "calculated", "log10_rate_per_molecule_per_second": {"r²SCAN+rVV10": [-5.6, -4.2, -3.2], "rev-vdW-DF2": [-6.4, -4.9, -3.8], "optB88-vdW": [-5.7, -4.3, -3.3], "HSE06-D3(BJ)": [-6.5, -5.0, -3.9], "ωB97M-V": [-6.0, -4.5, -3.5], "spread": [0.9, 0.7]}, "notes_on_the_results": {"doubts": ["Another proposed path, which might be lower, came to nothing in DFT.", "Its top has no imaginary vibration among the atoms that were moved, so it's very flat, or needs more of the face to move.", "The layer is crowded, in that its weakest molecule gains 0.8 eV less than a lone one in r²SCAN+rVV10. Any one molecule's loss can relieve that, so a fast loss may only thin the layer."]}}, "notes_on_the_results": {"doubts": ["At 200 °C, with the inhibitor at 100 Pa and what it gives off at 0.1 Pa, this layer's free energy is about 0.3 eV a cell above that of a layer of 7 molecules, by r²SCAN+rVV10 and a lone molecule's thermal terms. So it would fill only with more of the inhibitor, or less of that gas."]}}}, "precursor_on_a_full_layer": {"Ru(0001)": {"cell": "1.57 nm², with 184 atoms in the slab and its layer, 2×2 k-points and a cutoff of 540 eV", "not_searched": ["The products of scission of one of its C–H bonds didn't keep their bonds as DFT relaxed them."], "whole_molecule": {"held_by": "no bond or hydrogen bond, going by distances", "shortest_distances_Å": {"its Hf to an inhibitor's H": 3.32}, "height_of_its_Hf_above_the_undisturbed_layer's_highest_heavy_atom_Å": 3.7, "bader_charge_of_the_bound_molecule_e": 0.0, "binding_energy_eV": {"r²SCAN+rVV10": -0.55, "rev-vdW-DF2": -0.45, "optB88-vdW": -0.69, "spread": "0.24 eV (44%)"}, "vibrations": "estimated", "desorption": {"log10_rate_constant_per_second": {"r²SCAN+rVV10": ["at once", "at once", "at once"], "rev-vdW-DF2": ["at once", "at once", "at once"], "optB88-vdW": [11.4, 12.8, "at once"]}}}}}, "precursor_on_a_layer_with_one_molecule_missing": {"Ru(0001)": {"cell": "1.57 nm², with 177 atoms in the slab and its layer, 2×2 k-points and a cutoff of 540 eV", "whole_molecule": {"held_by": "no bond or hydrogen bond, going by distances", "shortest_distances_Å": {"its H to the face's Ru": 2.82}, "height_of_its_Hf_above_the_undisturbed_layer's_highest_heavy_atom_Å": 2.4, "bader_charge_of_the_bound_molecule_e": 0.0, "binding_energy_eV": {"r²SCAN+rVV10": -0.88, "rev-vdW-DF2": -0.64, "optB88-vdW": -0.96, "spread": "0.32 eV (36%)"}, "vibrations": "estimated", "desorption": {"log10_prefactor_per_second_at_250_C": 18.3, "log10_rate_constant_per_second": {"r²SCAN+rVV10": [9.2, 11.0, 12.1], "rev-vdW-DF2": [12.0, "at once", "at once"], "optB88-vdW": [8.2, 10.2, 11.5], "spread": [3.8, null, null]}}}, "fastest_reaction_by_r²SCAN+rVV10_at_250_C": {"equation": "HfCp(OMe)₃ → C₈H₁₃HfO₃* + H*, by C–H scission", "doubts": ["Some of these results are doubtful; see the notes after them."], "sort": "scission of one of its C–H bonds", "lengths_at_its_top_Å": {"C–H, parting": 1.66}, "vibrations": "estimated", "log10_prefactor_per_second_at_250_C": 7.9, "notes_on_the_results": {"doubts": ["By r²SCAN+rVV10 at 250 °C its H could return within a second, so its rate holds only if that H is carried off."]}}, "other_reactions": [{"equation": "HfCp(OMe)₃ → Hf(C₅H₅)(OMe)₂* + OMe*", "doubts": ["Some of these results are doubtful; see the notes after them."], "notes_on_the_results": {"doubts": ["Its saddle wasn't followed down to the reactants and the products.", "Its product is a neutral HfC₉H₁₄O₄ with no bond to the face or the layer, which could desorb. That wasn't calculated, so its rate isn't that of anything's staying, and leaves out any escape before that product falls back.", "The search moved inhibitors by up to 2.3 Å across the face, and the energies include that. No barrier to those moves was calculated, so the layer may block more than this shows."]}}]}, "HfO₂": {"cell": "1.19 nm², with 140 atoms in the slab and its layer, 1×1 k-points and a cutoff of 540 eV", "doubts": ["Some of these results are doubtful; see the notes after them."], "not_searched": ["The clean face's reaction HfCp(OMe)₃ → Hf(C₅H₅)(OMe)₂* + OMe* wasn't searched here."], "whole_molecule": {"held_by": "no bond or hydrogen bond, going by distances", "shortest_distances_Å": {"its Hf to an inhibitor's H": 3.13}, "height_of_its_Hf_above_the_undisturbed_layer's_highest_heavy_atom_Å": 1.1, "bader_charge_of_the_bound_molecule_e": 0.01, "binding_energy_eV": {"r²SCAN+rVV10": -0.91, "rev-vdW-DF2": -0.64, "optB88-vdW": -0.97, "HSE06-D3(BJ)": -0.84, "ωB97M-V": -1.07, "spread": "0.43 eV (47%)"}, "vibrations": "estimated", "desorption": {"log10_prefactor_per_second_at_250_C": 18.3, "log10_rate_constant_per_second": {"r²SCAN+rVV10": [8.9, 10.7, 11.9], "rev-vdW-DF2": [12.1, "at once", "at once"], "optB88-vdW": [8.1, 10.1, 11.4], "HSE06-D3(BJ)": [9.7, 11.4, 12.5], "ωB97M-V": [6.9, 9.1, 10.6], "spread": [5.2, null, null]}}}, "fastest_reaction_by_r²SCAN+rVV10_at_250_C": {"equation": "O–H* + HfCp(OMe)₃ → O–Hf(C₅H₅)(OMe)₂* + MeOH", "doubts": ["Some of these results are doubtful; see the notes after them."], "sort": "exchange of its OMe with the face's O–H", "lengths_at_its_top_Å": {"O–H, parting": 1.15, "H–O, forming": 1.27, "Hf–O, forming": 2.64}, "reaction_energy_with_the_by_product_in_the_gas_eV": {"r²SCAN+rVV10": -0.32, "rev-vdW-DF2": 0.22, "optB88-vdW": -0.17, "HSE06-D3(BJ)": -0.03, "ωB97M-V": -0.72, "spread": "0.94 eV (294%)"}, "desorption_barrier_of_the_by_product_eV": {"r²SCAN+rVV10": 0.44, "rev-vdW-DF2": 0.31, "optB88-vdW": 0.44, "HSE06-D3(BJ)": 0.33, "ωB97M-V": 0.3, "spread": "0.14 eV (32%)"}, "vibrations": "calculated and estimated", "log10_prefactor_per_second_at_250_C": 7.0, "notes_on_the_results": {"doubts": ["Its saddle wasn't followed down to the reactants and the products.", "Other bonds changed too, or an inhibitor was pushed up, and the energies include that."]}}, "other_reactions": [{"equation": "O–H* + HfCp(OMe)₃ → O–Hf(OMe)₃* + CpH", "doubts": ["Some of these results are doubtful; see the notes after them."], "r²SCAN+rVV10": {"reaction_energy_with_the_by_product_in_the_gas_eV": -0.28}, "notes_on_the_results": {"doubts": ["Its saddle wasn't followed down to the reactants and the products.", "The search drew one of the face's own O atoms 2.7 Å up, and the energies include that. No barrier to that was calculated.", "The search drew one of the face's own O atoms 2.3 Å up in the products, and the energies include that. No barrier to that was calculated.", "Other bonds changed too, or an inhibitor was pushed up, and the energies include that."]}}, {"equation": "[C₂H₃O₂]* + HfCp(OMe)₃ → OMe* + [C₂H₃O₂]Hf(C₅H₅)(OMe)₂*, where the inhibitor's group is in square brackets", "doubts": ["Some of these results are doubtful; see the notes after them."], "notes_on_the_results": {"doubts": ["Its saddle wasn't followed down to the reactants and the products."]}}], "notes_on_the_results": {"doubts": ["Other bonds changed too, or an inhibitor was pushed up, and the energies include that."]}}}, "run_times": {"about": "Measured hours of all the calculations that this pair draws on, most of which other records share. A card is a GPU.", "programs": ["dft", "dft", "PET-MAD-S 1.6.0", "dft-python", "simple-dftd3 1.7"], "r²SCAN+rVV10": {"core_hours": 2139.2}, "rev-vdW-DF2": {"core_hours": 259.56}, "optB88-vdW": {"core_hours": 298.26}, "HSE06-D3(BJ)": {"core_hours": 158.86, "card_hours": 0.16}, "ωB97M-V": {"core_hours": 544.0, "card_hours": 0.33}, "searches, and other runs": {"core_hours": 1021.39, "card_hours": 0.39}}}